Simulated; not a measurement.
{"formula": "Eu3InO", "space_group": "Pm-3m", "property": "phonon-limited electrical resistivity", "method": {"name": "An attempt at harmonic phonons and their coupling to each spin's electrons by linear response in PBEsol, without spin–orbit coupling, and then at the Boltzmann equation with the spins held as they came out, whose result our own script scales to the converged plasma energies", "program": "dft"}, "notes": ["Magnons and disorder of the spins are left out. They add to the resistivity and mix the two spins' currents, the more so the nearer the ordering temperature is, which isn't calculated here. PBEsol treats the f electrons of Eu as ordinary band electrons, which is wrong where they are nearly localised.", "The second relaxation and the linear response have no dispersion forces.", "These numbers are for spins that are held in order, which can itself make directions differ. If the real crystal orders only below 300 K, or not at all, then at 300 K its current isn't polarised, and any disordered moments may scatter more than the phonons do.", "It's in PBEsol since we don't run r²SCAN's linear response on magnets.", "The remaining notes are on the crystal's structure and ground state.", "r²SCAN puts Eu's filled 4f levels too high, which narrows the gap of a compound of divalent Eu or closes it, and its volume can be 5% too small. It also binds trivalent Eu too weakly, by about 0.6 eV for each Eu atom beyond its usual error, in our test against measurement."], "caution": "Some of these results are doubtful; see the notes after them.", "structure": {"cell": {"a": 4.996}, "sites": [["Eu", "3c", 0, 0.5, 0.5], ["In", "1a", 0, 0, 0], ["O", "1b", 0.5, 0.5, 0.5]], "relaxed_in": "r²SCAN+rVV10", "starting_structure": "a calculated one from the Materials Project"}, "values": {"resistivity_300K_microohm_cm": null}, "ground_state": {"method": "r²SCAN+rVV10", "program": "dft", "energy_above_hull_meV_per_atom": 0, "magnetic_order": "ferromagnetic", "kind_of_order_is_decided_in_this_method": false}, "notes_on_the_results": {"notes": ["No value is given. Its Fermi surface has features that are too fine for the mesh. There were 4 runs, in which the phonons' mesh, the k-points and the Fermi surface's mesh stood for supercells of the following widths. At 15, 30 and 89 Å, the Fermi surface wasn't well resolved. At 15, 30 and 118 Å, the same happened. At 15, 30 and 158 Å, the same happened. At 15, 30 and 207 Å, the run lacked the memory.", "The run's numbers follow all the same. They may be far off.", "The DFT code relaxed the crystal again in PBEsol, starting from the ground state's magnetic order, where its volume is 3.8% smaller. The moments within its atoms' spheres are 2% below the ground state's, and its net moment is 21.18 μB per formula unit, against the ground state's 21.36. Linear response gave its harmonic phonons and their coupling to each spin's electrons, on a mesh that stands for a supercell 15 Å wide.", "With the spins held as they came out, the Boltzmann equation gives a perfect crystal 83.0 μΩ cm from phonons at 300 K. The mean free path, weighted by the current, is 3.19 nm.", "Carriers, in PBEsol: those of the majority spin have a plasma energy of 1.03 eV and 2.43 states per eV per atom, with λ = 0.42 and λ_tr = 0.59. Those of the minority have a plasma energy of 2.53 eV and 0.56 states per eV per atom, with λ = 0.66 and λ_tr = 0.68. λ_tr counts each collision by how much it turns the current.", "By Ziman's formula, each spin's conductivity goes as its plasma energy squared over λ_tr. If only phonons scatter, and no collision flips a spin, the current's spin polarisation is then −67%.", "By Drude's formula, the resistivity is scaled from the plasma energies on the Fermi surface's mesh to the converged ones. On half as many points along each axis of that mesh, it differs by 3%. For any spin that carries much of the current, the full mesh's density of states is within 3% of the converged one. These numbers are from the run at 15, 30 and 158 Å. The phonons were calculated directly at none of the wavevectors that would double the primitive cell, so an instability there could be missed.", "The remaining notes are on the crystal's structure and ground state.", "The magnetic order is undecided, since the lowest states are too close to rank with confidence.", "r²SCAN+rVV10 can choose the wrong magnetic order in a metal."], "on_the_method": {"known_error": "It leaves out magnons and disorder of the spins, and in our tests it gave 0.24 to 0.79 times the measured resistivities of seven magnets that are ordered at 300 K, and Fe's current a polarisation of 21%, against 77% measured in a film (arXiv:2412.20531), but no crystal in those tests has f electrons among its bands. Those runs had passed the checks that this one failed."}}, "run_times": {"this_property": ["PBEsol single point, 2 runs (5 atoms, spin-polarised): 5 s (5×5×5 k-mesh) and 13 s (686 k-points) on 4 vCPUs (AMD EPYC).", "PBEsol relaxation (5 atoms, 500 k-points, spin-polarised, 5 steps): 17 s on 4 vCPUs (AMD EPYC).", "PBEsol DFPT electron–phonon coupling with its ground state and Boltzmann resistivity (5 atoms, 6×6×6 k-mesh, 3×3×3 q-mesh, 18×18×18 fine k- and q-mesh, spin-polarised): 13 min on 16 vCPUs (AMD EPYC).", "PBEsol DFPT electron–phonon coupling with its ground state and Boltzmann resistivity, 2 runs (5 atoms, 6×6×6 k-mesh, 3×3×3 q-mesh, spin-polarised): 30 min (24×24×24 fine k- and q-mesh) and 74 min (32×32×32 fine k- and q-mesh) on 60 vCPUs (Intel Xeon).", "PBEsol DFPT electron–phonon coupling with its ground state and Boltzmann resistivity, out of memory (5 atoms, 6×6×6 k-mesh, 3×3×3 q-mesh, spin-polarised): 17 min on 60 vCPUs (AMD EPYC).", "Together these used 124 vCPU-hours."]}}